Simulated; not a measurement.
{"formula": "LiSrAlF6", "space_group": "P-31c", "property": "relaxed structure and ground state", "method": {"name": "optB88-vdW", "program": "VASP 6.6.1", "in_general": "The crystal is relaxed with density functional theory in VASP, a plane-wave PAW code, using optB88-vdW, a nonlocal van der Waals functional, with spin. DFT starts from a learned potential's guess (PET-MAD or PET-OMat) where that lies near the starting structure, and from the starting structure too where the guess goes far. A few collinear magnetic orders are tried wherever a moment survives, and the relaxation keeps the starting symmetry unless such an order lowers it. All this is at 0 K, for perfectly ordered crystals, without zero-point energy, spin–orbit coupling or a Hubbard U. VASP gives the energies, forces and stresses, and our own optimiser moves the atoms and the cell, with the stress corrected for the finite cutoff."}, "structure": {"cell": {"a": 5.1, "c": 10.269}, "sites": [["Li", "2c", "1/3", "2/3", 0.25], ["Sr", "2b", 0, 0, 0], ["Al", "2d", "2/3", "1/3", 0.25], ["F", "12i", 0.028, 0.3861, 0.648]], "relaxed_in": "optB88-vdW", "starting_structure": "a calculated one from the Materials Project", "before_relaxation": {"space_group": "P-31c", "cell": {"a": 5.04, "c": 10.247}, "sites": [["Li", "2c", "1/3", "2/3", 0.25], ["Sr", "2b", 0, 0, 0], ["Al", "2d", "2/3", "1/3", 0.25], ["F", "12i", 0.0279, 0.3861, 0.649]]}}, "values": {"volume_Å3_per_atom": 12.85, "density_g_per_cm3": 3.38, "formation_energy_eV_per_atom": -3.816, "band_gap_eV": 7.47, "least_direct_gap_eV": 7.5, "magnetic_order": "none"}, "notes_on_the_results": {"notes": ["Relaxed LiSrAlF₆: space group P-31c, 18 atoms in the primitive cell, 12.85 Å³ per atom, 3.38 g/cm³", "Neighbours: Li has 6 F at 2.02 Å [LiF₆ octahedron, angles 75 to 95°]. Sr has 6 F at 2.43 Å [SrF₆ octahedron, angles 85 to 95°]. Al has 6 F at 1.83 Å [AlF₆ octahedron, angles 85 to 95°]. F has 1 Al at 1.83 Å, 1 Li at 2.02 Å and 1 Sr at 2.43 Å. The shortest Li–Al distance is 2.94 Å, Li–Sr 3.91 Å and Sr–Al 3.91 Å.", "Formation energy: −3.816 eV per atom, from bcc Li (space group Im-3m), fcc Sr (space group Fm-3m), fcc Al (space group Fm-3m) and F₂ molecules.", "Magnetism: no moments survive from a start with parallel spins.", "Band gap (optB88-vdW): 7.47 eV, indirect, from a point near k = (0.21, 0.18, 0.32) to Γ. The least direct gap is 7.50 eV, at Γ. Here k is in the reciprocal axes of the conventional cell."]}, "run_times": {"this_calculation": ["VASP, optB88-vdW single point, 2 runs (18 atoms): 41 s (32 k-points, spin-polarised, light settings) and 54 s (108 k-points) on 32 vCPUs.", "The learned potential PET-OMat, finite-difference Hessian to precondition DFT's relaxation (18 atoms): 9 s on 4 vCPUs (AMD EPYC).", "VASP, optB88-vdW relaxation (18 atoms, 32 k-points, 3 steps): 78 s on 32 vCPUs (Intel Xeon).", "VASP, optB88-vdW single point with band energies (18 atoms, 48 k-points, bands at 81 k-points): 2.5 min on 32 vCPUs (Intel Xeon).", "Together these used 2.9 vCPU-hours."]}}